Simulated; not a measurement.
{"formula": "La4Ag3Si", "space_group": "P4/mmm", "property": "electric field gradients and quadrupole couplings", "method": {"name": "r²SCAN", "program": "dft", "known_error": "In our tests on 74 crystals, none a known magnet or with a U, 83 quadrupole couplings lay typically 10% from the measured ones, but small ones can be far off, and in four salts with nearly degenerate d orbitals Fe's Mössbauer splittings were mostly 1.6 to 3 times too large."}, "notes": ["The gradients are for atoms at rest. Vzz is the tensor's principal value of largest size. A coupling is the size of eQVzz/h, for the isotope's tabulated quadrupole moment Q (Stone, IAEA, INDC(NDS)-0833, 2021). A site's number counts its element's sites in the structure's order.", "The gradients are those of the magnetic state, whose order, uneven filling of the orbitals or slight distortion can give a site a gradient or an asymmetry that the structure's symmetry forbids. Where it makes a site's atoms differ, the largest is given. An NQR line leaves out the hyperfine field of that order, which would split it."], "caution": "Some of these results are doubtful; see the notes after them.", "values": {"sites": {"La1": {"Vzz_1e21_V_per_m2": -1.43, "asymmetry": 0.0, "Vzz_axis": "along c", "isotope": "139La", "quadrupole_coupling_size_MHz": 7.15, "highest_NQR_line_MHz": 1.53}, "La2": {"Vzz_1e21_V_per_m2": 10.7, "asymmetry": 0.0, "Vzz_axis": "along c (towards a neighbouring La)", "isotope": "139La", "quadrupole_coupling_size_MHz": 53.4, "highest_NQR_line_MHz": 11.5}, "Ag1": {"Vzz_1e21_V_per_m2": -1.43, "asymmetry": 0.0}, "Ag2": {"Vzz_1e21_V_per_m2": 1.63, "asymmetry": 0.0}, "Si": {"Vzz_1e21_V_per_m2": 1.49, "asymmetry": 0.0}}}, "structure": {"cell": {"a": 3.845, "c": 14.762}, "sites": [["La", "2g", 0, 0, 0.1296], ["La", "2g", 0, 0, 0.3909], ["Ag", "1c", 0.5, 0.5, 0], ["Ag", "2h", 0.5, 0.5, 0.2522], ["Si", "1d", 0.5, 0.5, 0.5]], "relaxed_in": "r²SCAN", "starting_structure": "a calculated one from the Alexandria database"}, "ground_state": {"method": "r²SCAN", "program": "dft", "energy_above_hull_meV_per_atom": 63, "magnetic_order": "ferromagnetic", "kind_of_order_is_decided_in_this_method": false}, "notes_on_the_results": {"notes": ["At Ag1, Ag2 and Si, a coarser mesh of k-points may change the gradient by up to a quarter, or by 0.04 × 10²¹ V/m² where it is small.", "The remaining notes are on the crystal's structure and ground state.", "The magnetic order is undecided, since the lowest states are too close to rank with confidence. DFT often gives a metal weak moments that the real one lacks, so this one's may not be real."]}, "run_times": {"this_property": ["r²SCAN single point with electric field gradients, 2 runs (8 atoms, spin-polarised): 37 s (864 k-points) and 64 s (1,800 k-points) on 16 vCPUs (AMD EPYC)."]}}